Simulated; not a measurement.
{"series": "Core levels of the products of the adsorption of the compounds MCl3 on bare C54-TiSi₂(001)", "what_changes": "the central atom M", "about": "These values are gathered from the members' own records, and the series may have further members that aren't given here. A pair of members is compared in the methods that have both. The methods disagree on it if two put it in opposite orders, each by more than any stated margin, and it's otherwise too close to tell if one is within that margin. Signs are counted likewise. A percentage is null where the mean size is within the margin. Agreement between methods doesn't show that they're right.", "quantities": [{"quantity": "shift of the named atom's line from the free molecule's, in eV", "methods_and_checks": ["Plane-wave PAW DFT in VASP 6.6.1, as the difference of total energies with and without a core hole, corrected on a surface for the hole's periodic images. Each functional takes the same structure, which r²SCAN+rVV10 in our DFT code relaxed, mostly from a learned potential's proposal. Each element's binding energies are tied to one measured line, so the functionals' agreement on their size shows little, and it's their changes between members that test them. The runs have a frozen core, and on our test molecules r²SCAN's 2p shifts of Al, Si, P and S were on average 6 to 7% larger than all-electron PySCF's, by up to 0.6 eV, and some metals' were off by as large a share or more. A small shift whose initial- and final-state parts nearly cancel can be off by a larger one. A member with unlike atoms of an element gives the sort that its note names. Unless the quantity names an element, that atom can be of another element from one member to the next, as the one that binds comes first. Outside metals each face has its own zero, its vacuum level, so a change of binding energy between faces includes that of their potentials, and spectra wouldn't show it as it stands. Members can differ in their site and coverage, and their own records have the known errors."], "members": [{"member": "AlCl3", "note": "2p3/2 of Al in AlCl3, bonded to 3 Cl, and to 2 Si and 2 Ti of the surface; counted from free AlCl3's Al bonded to 3 Cl; its sort is unchecked against measurements", "r²SCAN": -4.4, "RPBE": -4.37, "PBEsol": -4.26}, {"member": "PCl3", "note": "2p3/2 of P, bonded to 2 Si and 2 Ti of the surface; counted from free PCl3's P bonded to 3 Cl; its sort is unchecked against measurements", "r²SCAN": -7.68, "RPBE": -7.48, "PBEsol": -7.27}, {"member": "InCl3", "note": "3d5/2 of In, bonded to Si of the surface; counted from free InCl3's In bonded to 3 Cl; its sort is unchecked against measurements", "r²SCAN": -5.0, "RPBE": -4.89, "PBEsol": -4.78}], "agreement": {"margin": 0.1, "all methods": {"on_each_member's_sign": {"agree": 3, "disagree": 0}, "on_each_pair's_order": {"agree": 3, "disagree": 0}}, "RPBE against r²SCAN": {"on_each_member's_sign": {"agree": 3, "disagree": 0}, "on_each_pair's_order": {"agree": 3, "disagree": 0}, "mean_difference": 0.113, "mean_absolute_difference_as_percent_of_the_mean_size": 2.0, "mean_absolute_difference_in_changes_between_members_as_percent_of_their_mean_size": 5.2}, "PBEsol against r²SCAN": {"on_each_member's_sign": {"agree": 3, "disagree": 0}, "on_each_pair's_order": {"agree": 3, "disagree": 0}, "mean_difference": 0.257, "mean_absolute_difference_as_percent_of_the_mean_size": 4.5, "mean_absolute_difference_in_changes_between_members_as_percent_of_their_mean_size": 8.2}}}, {"quantity": "Cl 2p3/2 binding energy from the Fermi level, in eV", "methods_and_checks": ["Plane-wave PAW DFT in VASP 6.6.1, as the difference of total energies with and without a core hole, corrected on a surface for the hole's periodic images. Each functional takes the same structure, which r²SCAN+rVV10 in our DFT code relaxed, mostly from a learned potential's proposal. Each element's binding energies are tied to one measured line, so the functionals' agreement on their size shows little, and it's their changes between members that test them. The runs have a frozen core, and on our test molecules r²SCAN's 2p shifts of Al, Si, P and S were on average 6 to 7% larger than all-electron PySCF's, by up to 0.6 eV, and some metals' were off by as large a share or more. A small shift whose initial- and final-state parts nearly cancel can be off by a larger one. A member with unlike atoms of an element gives the sort that its note names. Unless the quantity names an element, that atom can be of another element from one member to the next, as the one that binds comes first. Outside metals each face has its own zero, its vacuum level, so a change of binding energy between faces includes that of their potentials, and spectra wouldn't show it as it stands. Members can differ in their site and coverage, and their own records have the known errors."], "members": [{"member": "AlCl3", "note": "2p3/2 of Cl in AlCl3, bonded to Al, and to Ti of the surface; its sort is unchecked against measurements", "r²SCAN": 199.34, "RPBE": 199.31, "PBEsol": 199.35}, {"member": "PCl3", "note": "2p3/2 of Cl, bonded to Ti of the surface; its sort is unchecked against measurements", "r²SCAN": 197.82, "RPBE": 197.87, "PBEsol": 197.94}, {"member": "GaCl3", "note": "2p3/2 of Cl, bonded to Ti of the surface; its sort is unchecked against measurements", "r²SCAN": 198.31, "RPBE": 198.34, "PBEsol": 198.4}, {"member": "InCl3", "note": "2p3/2 of Cl, bonded to Ti of the surface; its sort is unchecked against measurements", "r²SCAN": 198.33, "RPBE": 198.36, "PBEsol": 198.41}], "agreement": {"margin": 0.1, "all methods": {"on_each_member's_sign": {"agree": 4, "disagree": 0}, "on_each_pair's_order": {"agree": 5, "disagree": 0, "too_close_to_tell": 1}}, "RPBE against r²SCAN": {"on_each_member's_sign": {"agree": 4, "disagree": 0}, "on_each_pair's_order": {"agree": 5, "disagree": 0, "too_close_to_tell": 1}, "mean_difference": 0.02, "mean_absolute_difference_as_percent_of_the_mean_size": 0.0, "mean_absolute_difference_in_changes_between_members_as_percent_of_their_mean_size": 5.2}, "PBEsol against r²SCAN": {"on_each_member's_sign": {"agree": 4, "disagree": 0}, "on_each_pair's_order": {"agree": 5, "disagree": 0, "too_close_to_tell": 1}, "mean_difference": 0.075, "mean_absolute_difference_as_percent_of_the_mean_size": 0.0, "mean_absolute_difference_in_changes_between_members_as_percent_of_their_mean_size": 7.4}}}, {"quantity": "shift from the substrate's own line, of a surface atom that the species has changed, in eV", "methods_and_checks": ["Plane-wave PAW DFT in VASP 6.6.1, as the difference of total energies with and without a core hole, corrected on a surface for the hole's periodic images. Each functional takes the same structure, which r²SCAN+rVV10 in our DFT code relaxed, mostly from a learned potential's proposal. Each element's binding energies are tied to one measured line, so the functionals' agreement on their size shows little, and it's their changes between members that test them. The runs have a frozen core, and on our test molecules r²SCAN's 2p shifts of Al, Si, P and S were on average 6 to 7% larger than all-electron PySCF's, by up to 0.6 eV, and some metals' were off by as large a share or more. A small shift whose initial- and final-state parts nearly cancel can be off by a larger one. A member with unlike atoms of an element gives the sort that its note names. Unless the quantity names an element, that atom can be of another element from one member to the next, as the one that binds comes first. Outside metals each face has its own zero, its vacuum level, so a change of binding energy between faces includes that of their potentials, and spectra wouldn't show it as it stands. Members can differ in their site and coverage, and their own records have the known errors."], "members": [{"member": "AlCl3", "note": "2p3/2 of surface Ti bonded to 7 Si, and to Cl and Al of the species; its sort is unchecked against measurements", "r²SCAN": 0.63, "RPBE": 0.57, "PBEsol": 0.57}, {"member": "PCl3", "note": "2p3/2 of surface Ti bonded to 8 Si, and to Cl of the species; its sort is unchecked against measurements", "r²SCAN": 0.88, "RPBE": 0.81, "PBEsol": 0.81}, {"member": "GaCl3", "note": "2p3/2 of surface Ti bonded to 8 Si, and to Cl of the species; its sort is unchecked against measurements", "r²SCAN": 0.86, "RPBE": 0.79, "PBEsol": 0.79}, {"member": "InCl3", "note": "2p3/2 of surface Ti bonded to 8 Si, and to Cl of the species; its sort is unchecked against measurements", "r²SCAN": 0.88, "RPBE": 0.81, "PBEsol": 0.81}], "agreement": {"margin": 0.1, "all methods": {"on_each_member's_sign": {"agree": 4, "disagree": 0}, "on_each_pair's_order": {"agree": 3, "disagree": 0, "too_close_to_tell": 3}}, "RPBE against r²SCAN": {"on_each_member's_sign": {"agree": 4, "disagree": 0}, "on_each_pair's_order": {"agree": 3, "disagree": 0, "too_close_to_tell": 3}, "mean_difference": -0.0675, "mean_absolute_difference_as_percent_of_the_mean_size": 8.3, "mean_absolute_difference_in_changes_between_members_as_percent_of_their_mean_size": 3.9}, "PBEsol against r²SCAN": {"on_each_member's_sign": {"agree": 4, "disagree": 0}, "on_each_pair's_order": {"agree": 3, "disagree": 0, "too_close_to_tell": 3}, "mean_difference": -0.0675, "mean_absolute_difference_as_percent_of_the_mean_size": 8.3, "mean_absolute_difference_in_changes_between_members_as_percent_of_their_mean_size": 3.9}}}]}